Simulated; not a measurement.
{"formula": "Sr2GaSnN", "space_group": "P2_1/m", "property": "orbital make-up of the electronic states", "method": {"name": "r²SCAN+rVV10, with Löwdin's projections of the states", "program": "our DFT code", "known_error": "In our tests on 61 crystals, our DFT code and VASP agreed within 0.05 eV on a centre and 1 point on a share nine times in ten, but another choice of orbitals often changes a share by 10 to 60% of itself, and typically moves a centre by 0.1 eV, or by 0.3 for an early metal's d and 0.7 for a metal's p."}, "notes": ["Our DFT code projects the states on free atoms' orbitals, made orthogonal by Löwdin's method, and our own script averages over energy, so counts and shares are approximate.", "A shell's centre is the mean energy of the middle 80% of its filled states, over all its element's atoms, and its marks are the means around their 10% and 90% points. Its count includes its share of the bonds, so a formally empty shell has one too.", "What a shell has below the lowest energy that is counted, as in the 2s bands of N, O and F, is left out, so its count can be short.", "Energies are from the Fermi level, and states are counted down to −12 eV, or −17 for Ga 4s and Sn 5s. A shell may have gaps between its marks, so its centre is a mean and needn't be a level. Weight in a distant band can pull a mark far out, and the centre too.", "Densities of states are of both spins, and are converged to about 5%, except beside narrow peaks and in dips. Those at the Fermi level are averaged over about 0.1 eV, so beside a steep edge they take in its tail.", "The rest of the states lies in shells that aren't named, such as most elements' outer s, or in no orbital, as between the atoms. Most metals' empty p shells aren't projected on, so their neighbours' counts and shares take in part of that weight.", "The empty d shell of Sr is projected on for the shares, and not for the counts.", "The d shell of Sr is wide enough to take in part of the neighbours' states, so its weight at the Fermi level can be too high.", "These states are calculated without spin–orbit coupling, which would split Sn 5p."], "caution": "The crystal's structure or ground state is in some doubt; see the notes after the results.", "structure": {"cell": {"a": 7.07, "b": 4.231, "c": 8.929, "beta": 108.89}, "sites": [["Sr", "2e", 0.1923, 0.25, 0.3707], ["Sr", "2e", 0.1966, 0.25, 0.9676], ["Ga", "2e", 0.5484, 0.25, 0.7615], ["Sn", "2e", 0.6799, 0.25, 0.2998], ["N", "2e", 0.8281, 0.25, 0.8333]], "relaxed_in": "r²SCAN+rVV10", "starting_structure": "a calculated one, made by putting other elements into a structure from the Materials Project or the Crystallography Open Database and relaxing it with the learned potential PET-OMat"}, "values": {"filled_shells": {"Ga 4s": {"electrons_per_atom": 1.1, "centre_eV": -7.15, "lower_mark_eV": -12.3, "upper_mark_eV": -4.3}, "Ga 4p": {"electrons_per_atom": 1.9, "centre_eV": -3.53, "lower_mark_eV": -8.1, "upper_mark_eV": -1.2}, "Sn 5s": {"electrons_per_atom": 1.5, "centre_eV": -7.27, "lower_mark_eV": -8.9, "upper_mark_eV": -3.4}, "Sn 5p": {"electrons_per_atom": 3.6, "centre_eV": -1.93, "lower_mark_eV": -4.7, "upper_mark_eV": -1.0}, "N 2p": {"electrons_per_atom": 4.6, "centre_eV": -2.79, "lower_mark_eV": -4.6, "upper_mark_eV": -1.5}}, "states_at_the_fermi_level_per_eV_per_atom": 0.056, "mean_states_per_eV_per_atom_in_ranges_from_the_fermi_level": {"−1.5 to 0 eV": 0.35, "−0.3 to 0 eV": 0.037, "0 to 0.3 eV": 0.14, "0 to 1.5 eV": 0.32}, "shares_at_the_fermi_level_percent": {"Sr 4d": 42, "Ga 4p": 31, "Sn 5p": 13, "N 2p": 9, "Ga 4s": 1, "the rest": 4}, "states_at_the_fermi_level_per_eV_per_atom_of_its_element": {"Sr 4d": 0.058, "Ga 4s": 0.003, "Ga 4p": 0.085, "Sn 5s": 0.0, "Sn 5p": 0.036, "N 2p": 0.025}}, "ground_state": {"method": "r²SCAN+rVV10", "program": "our DFT code", "energy_above_hull_meV_per_atom": 0, "magnetic_order": "none"}, "notes_on_the_results": {"notes": ["Within 1.5 eV of the Fermi level the density of states, per eV and atom and averaged over about 0.1 eV, is highest (1.21) at the lower end of that range. Within 1.5 eV of the Fermi level it is lowest (0.030) at −0.10 eV.", "The remaining notes are on the crystal's structure and ground state.", "The ground state's bands, in r²SCAN+rVV10, touch or overlap only slightly, and that functional can close a real gap."]}, "run_times": {"this_property": ["Our DFT code, r²SCAN+rVV10 single point with density of states, 2 runs (10 atoms, 270 k-points, 1,280-point k-mesh for the density of states): 40 to 89 s each on 16 vCPUs (AMD EPYC).", "Of these, the runs added for the analysis of the shells (methods run: r²SCAN+rVV10) used 24 vCPU-minutes.", "Of these, the runs added for the analysis of the Fermi level (methods run: r²SCAN+rVV10) used 11 vCPU-minutes.", "A calculation may also rest on runs that weren't added for it."]}}